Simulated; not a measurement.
{"material": "amorphous Dy₀.₉Al₀.₁O₁.₅ on GaN", "family": "amorphous insulators on GaN and silicon carbide", "design": {"channel": "GaN", "host": "Dy", "guest": "Al", "share": 0.1, "nitrogen": 0}, "what": "one periodic stack of amorphous Dy₀.₉Al₀.₁O₁.₅ and GaN(0001), with two interfaces", "formula": "Al4Dy38Ga120H18N120O72", "method": "Quenched from the melt with the learned potential PET-MAD, and partly relaxed in r²SCAN (our DFT code) with the channel's inner planes held. The barriers use this stack's line-up, HSE06 edges for the channel, and dielectric-dependent PBE0 edges for the vibrating glass. The channel is two mirrored halves, whose backs are capped with hydrogen and face each other across a gap.", "check_against_measurements": {"summary": "Barriers for holes were compared with 18 photoemission values from three groups, mostly of simple oxides on GaN. A change of insulator within one group's values was 0.63 eV off, against 1.03 eV for predicting no change, but among the metal oxides alone it was hardly better than predicting no change. Barriers for electrons failed the same check (1.6 eV off, no better than no change), and oxynitrides, the interface's own dipole and the other properties are unchecked.", "properties": {"barrier for holes": {"bar": "missed, with an error in a change of 0.63 eV, where 0.5 was allowed and predicting no change gives 1.03", "least_change_taken_as_resolved": "0.65 eV"}}, "failed": {"barrier for electrons": "an error in a change of 1.63 eV, against a bar of 0.50 and 1.60 for predicting no change"}}, "known_limit": "Against 12 measured cases on GaN and SiC, ten of this method's conduction edges were within about 0.8 eV, as often high as low. MgO's was about 3 eV too low, and that of an oxide of Al and Ti 1.5 eV too high. So a change in the barrier for electrons between insulators was no better than predicting none. Where our DFT code holds a lanthanide's 4f shell in the core, it uses pslibrary's PAW files with an added f projector. That projector was set by agreement with VASP, so a repeat in VASP isn't wholly independent.", "caveats": ["The learned potential treated Dy as Y. DFT has Dy with its 4f shell in the core, so the edges leave out any 4f levels.", "By our own rule, a cell is partly crystallised if its cations' strongest Bragg peak is over half a perfect crystal's. Glassy ones have 0.15 to 0.4 of it, and some lie between.", "The hybrid's gaps of these glasses can miss those of real films by about 2 eV either way. Silica's is 9.9 eV against a measured 8.9 (Afanas'ev and Stesmans, 2000), and MgO's barriers on GaN are 2.3 eV for holes and 0.1 for electrons, against a measured 1.2 and 2.8 (Supardan and colleagues, 2019)."], "quench_ps": 13.8, "partly_crystallised": false, "strongest_bragg_peak_of_the_cations": 0.37, "barriers_ev": {"electrons": 1.084, "holes": 1.357}, "r2scan_gap_at_one_k_point_ev": 2.297, "largest_force_left_ev_angstrom": 0.088, "structure_from_learned_potential": {"lattice_angstrom": [[9.567, 5.524, 0.0], [-9.567, 5.524, 0.0], [0.0, 0.0, 46.601]], "sites_fractional": [["Ga", 0.9989, 0.5024, 0.6027], ["Ga", 0.1692, 0.8343, 0.5937], ["Ga", 0.0018, 0.0008, 0.6006], ["Ga", 0.1761, 0.3337, 0.5998], ["Ga", 0.3288, 0.6593, 0.6022], ["Ga", 0.3362, 0.1683, 0.6018], ["Ga", 0.5055, 0.5067, 0.6041], ["Ga", 0.6709, 0.8353, 0.6038], ["Ga", 0.5035, 0.9994, 0.6024], ["Ga", 0.6682, 0.3334, 0.6066], ["Ga", 0.8345, 0.6632, 0.6067], ["Ga", 0.8478, 0.1809, 0.6036], ["N", 0.1666, 0.6662, 0.5875], ["N", 0.3375, 0.0016, 0.5876], ["N", 0.1691, 0.1638, 0.5869], ["N", 0.3414, 0.5032, 0.5872], ["N", 0.5003, 0.8295, 0.5895], ["N", 0.5046, 0.337, 0.59], ["N", 0.6744, 0.6712, 0.5899], ["N", 0.8341, 0.0046, 0.5892], ["N", 0.672, 0.1694, 0.5903], ["N", 0.8309, 0.4988, 0.5897], ["N", 0.9981, 0.8284, 0.5887], ["N", 0.0109, 0.3429, 0.5876], ["Ga", 0.1664, 0.664, 0.5453], ["Ga", 0.3359, 0.0023, 0.5453], ["Ga", 0.1672, 0.1664, 0.5457], ["Ga", 0.3353, 0.5006, 0.5461], ["Ga", 0.5004, 0.8325, 0.5471], ["Ga", 0.502, 0.335, 0.5476], ["Ga", 0.6677, 0.6671, 0.5476], ["Ga", 0.8323, 0.0008, 0.547], ["Ga", 0.6683, 0.1684, 0.5476], ["Ga", 0.8321, 0.4997, 0.5476], ["Ga", 0.9968, 0.8316, 0.5459], ["Ga", 0.0011, 0.3343, 0.5462], ["N", 0.0, 0.5, 0.5326], ["N", 0.1667, 0.8333, 0.5326], ["N", 0.0, 0.0, 0.5326], ["N", 0.1667, 0.3333, 0.5326], ["N", 0.3333, 0.6667, 0.5326], ["N", 0.3333, 0.1667, 0.5326], ["N", 0.5, 0.5, 0.5326], ["N", 0.6667, 0.8333, 0.5326], ["N", 0.5, 0.0, 0.5326], ["N", 0.6667, 0.3333, 0.5326], ["N", 0.8333, 0.6667, 0.5326], ["N", 0.8333, 0.1667, 0.5326], ["Ga", 0.0, 0.5, 0.4906], ["Ga", 0.1667, 0.8333, 0.4906], ["Ga", 0.0, 0.0, 0.4906], ["Ga", 0.1667, 0.3333, 0.4906], ["Ga", 0.3333, 0.6667, 0.4906], ["Ga", 0.3333, 0.1667, 0.4906], ["Ga", 0.5, 0.5, 0.4906], ["Ga", 0.6667, 0.8333, 0.4906], ["Ga", 0.5, 0.0, 0.4906], ["Ga", 0.6667, 0.3333, 0.4906], ["Ga", 0.8333, 0.6667, 0.4906], ["Ga", 0.8333, 0.1667, 0.4906], ["N", 0.1667, 0.6667, 0.4769], ["N", 0.3333, 1.0, 0.4769], ["N", 0.1667, 0.1667, 0.4769], ["N", 0.3333, 0.5, 0.4769], ["N", 0.5, 0.8333, 0.4769], ["N", 0.5, 0.3333, 0.4769], ["N", 0.6667, 0.6667, 0.4769], ["N", 0.8333, 1.0, 0.4769], ["N", 0.6667, 0.1667, 0.4769], ["N", 0.8333, 0.5, 0.4769], ["N", 0.0, 0.8333, 0.4769], ["N", 1.0, 0.3333, 0.4769], ["Ga", 0.1667, 0.6667, 0.4349], ["Ga", 0.3333, 1.0, 0.4349], ["Ga", 0.1667, 0.1667, 0.4349], ["Ga", 0.3333, 0.5, 0.4349], ["Ga", 0.5, 0.8333, 0.4349], ["Ga", 0.5, 0.3333, 0.4349], ["Ga", 0.6667, 0.6667, 0.4349], ["Ga", 0.8333, 1.0, 0.4349], ["Ga", 0.6667, 0.1667, 0.4349], ["Ga", 0.8333, 0.5, 0.4349], ["Ga", 0.0, 0.8333, 0.4349], ["Ga", 1.0, 0.3333, 0.4349], ["N", 0.0, 0.5, 0.4211], ["N", 0.1667, 0.8333, 0.4211], ["N", 0.0, 0.0, 0.4211], ["N", 0.1667, 0.3333, 0.4211], ["N", 0.3333, 0.6667, 0.4211], ["N", 0.3333, 0.1667, 0.4211], ["N", 0.5, 0.5, 0.4211], ["N", 0.6667, 0.8333, 0.4211], ["N", 0.5, 0.0, 0.4211], ["N", 0.6667, 0.3333, 0.4211], ["N", 0.8333, 0.6667, 0.4211], ["N", 0.8333, 0.1667, 0.4211], ["Ga", 0.0, 0.5, 0.3791], ["Ga", 0.1667, 0.8333, 0.3791], ["Ga", 0.0, 0.0, 0.3791], ["Ga", 0.1667, 0.3333, 0.3791], ["Ga", 0.3333, 0.6667, 0.3791], ["Ga", 0.3333, 0.1667, 0.3791], ["Ga", 0.5, 0.5, 0.3791], ["Ga", 0.6667, 0.8333, 0.3791], ["Ga", 0.5, 0.0, 0.3791], ["Ga", 0.6667, 0.3333, 0.3791], ["Ga", 0.8333, 0.6667, 0.3791], ["Ga", 0.8333, 0.1667, 0.3791], ["N", 0.1667, 0.6667, 0.3654], ["N", 0.3333, 1.0, 0.3654], ["N", 0.1667, 0.1667, 0.3654], ["N", 0.3333, 0.5, 0.3654], ["N", 0.5, 0.8333, 0.3654], ["N", 0.5, 0.3333, 0.3654], ["N", 0.6667, 0.6667, 0.3654], ["N", 0.8333, 1.0, 0.3654], ["N", 0.6667, 0.1667, 0.3654], ["N", 0.8333, 0.5, 0.3654], ["N", 0.0, 0.8333, 0.3654], ["N", 1.0, 0.3333, 0.3654], ["H", 0.3333, 1.0, 0.3435], ["H", 0.1667, 0.1667, 0.3435], ["H", 0.3333, 0.5, 0.3435], ["H", 0.5, 0.8333, 0.3435], ["H", 0.6667, 0.6667, 0.3435], ["H", 0.6667, 0.1667, 0.3435], ["H", 0.8333, 0.5, 0.3435], ["H", 0.0, 0.8333, 0.3435], ["H", 1.0, 0.3333, 0.3435], ["Ga", 0.0007, 0.5041, 0.9972], ["Ga", 0.1639, 0.8276, 0.0028], ["Ga", 0.9994, 0.9971, 0.0076], ["Ga", 0.1638, 0.3325, 0.9971], ["Ga", 0.3388, 0.6646, 0.9976], ["Ga", 0.3351, 0.1663, 0.9986], ["Ga", 0.493, 0.4899, 0.0007], ["Ga", 0.6648, 0.8405, 0.0011], ["Ga", 0.4911, 0.9952, 0.9981], ["Ga", 0.6688, 0.3338, 0.0009], ["Ga", 0.8203, 0.6663, 0.0005], ["Ga", 0.8305, 0.1685, 0.9968], ["N", 0.1695, 0.6616, 0.0133], ["N", 0.329, 0.9992, 0.014], ["N", 0.1671, 0.1669, 0.0126], ["N", 0.3281, 0.4935, 0.0134], ["N", 0.4955, 0.8337, 0.0139], ["N", 0.4989, 0.3283, 0.0146], ["N", 0.6552, 0.6664, 0.0143], ["N", 0.8355, 0.005, 0.0136], ["N", 0.6629, 0.161, 0.0127], ["N", 0.8361, 0.5058, 0.0134], ["N", 0.9941, 0.8285, 0.0151], ["N", 0.9965, 0.334, 0.0117], ["Ga", 0.1673, 0.6643, 0.0552], ["Ga", 0.3341, 0.0008, 0.0556], ["Ga", 0.1694, 0.1695, 0.0558], ["Ga", 0.3326, 0.4997, 0.0551], ["Ga", 0.4981, 0.8331, 0.0554], ["Ga", 0.5002, 0.3328, 0.0559], ["Ga", 0.6647, 0.6663, 0.0558], ["Ga", 0.8318, 0.0012, 0.0563], ["Ga", 0.666, 0.1651, 0.0548], ["Ga", 0.8347, 0.5008, 0.0553], ["Ga", 0.9992, 0.831, 0.057], ["Ga", 0.9995, 0.3337, 0.0542], ["N", 0.0, 0.5, 0.0695], ["N", 0.1667, 0.8333, 0.0695], ["N", 0.0, 0.0, 0.0695], ["N", 0.1667, 0.3333, 0.0695], ["N", 0.3333, 0.6667, 0.0695], ["N", 0.3333, 0.1667, 0.0695], ["N", 0.5, 0.5, 0.0695], ["N", 0.6667, 0.8333, 0.0695], ["N", 0.5, 0.0, 0.0695], ["N", 0.6667, 0.3333, 0.0695], ["N", 0.8333, 0.6667, 0.0695], ["N", 0.8333, 0.1667, 0.0695], ["Ga", 0.0, 0.5, 0.1115], ["Ga", 0.1667, 0.8333, 0.1115], ["Ga", 0.0, 0.0, 0.1115], ["Ga", 0.1667, 0.3333, 0.1115], ["Ga", 0.3333, 0.6667, 0.1115], ["Ga", 0.3333, 0.1667, 0.1115], ["Ga", 0.5, 0.5, 0.1115], ["Ga", 0.6667, 0.8333, 0.1115], ["Ga", 0.5, 0.0, 0.1115], ["Ga", 0.6667, 0.3333, 0.1115], ["Ga", 0.8333, 0.6667, 0.1115], ["Ga", 0.8333, 0.1667, 0.1115], ["N", 0.1667, 0.6667, 0.1252], ["N", 0.3333, 1.0, 0.1252], ["N", 0.1667, 0.1667, 0.1252], ["N", 0.3333, 0.5, 0.1252], ["N", 0.5, 0.8333, 0.1252], ["N", 0.5, 0.3333, 0.1252], ["N", 0.6667, 0.6667, 0.1252], ["N", 0.8333, 1.0, 0.1252], ["N", 0.6667, 0.1667, 0.1252], ["N", 0.8333, 0.5, 0.1252], ["N", 0.0, 0.8333, 0.1252], ["N", 1.0, 0.3333, 0.1252], ["Ga", 0.1667, 0.6667, 0.1672], ["Ga", 0.3333, 1.0, 0.1672], ["Ga", 0.1667, 0.1667, 0.1672], ["Ga", 0.3333, 0.5, 0.1672], ["Ga", 0.5, 0.8333, 0.1672], ["Ga", 0.5, 0.3333, 0.1672], ["Ga", 0.6667, 0.6667, 0.1672], ["Ga", 0.8333, 1.0, 0.1672], ["Ga", 0.6667, 0.1667, 0.1672], ["Ga", 0.8333, 0.5, 0.1672], ["Ga", 0.0, 0.8333, 0.1672], ["Ga", 1.0, 0.3333, 0.1672], ["N", 0.0, 0.5, 0.1809], ["N", 0.1667, 0.8333, 0.1809], ["N", 0.0, 0.0, 0.1809], ["N", 0.1667, 0.3333, 0.1809], ["N", 0.3333, 0.6667, 0.1809], ["N", 0.3333, 0.1667, 0.1809], ["N", 0.5, 0.5, 0.1809], ["N", 0.6667, 0.8333, 0.1809], ["N", 0.5, 0.0, 0.1809], ["N", 0.6667, 0.3333, 0.1809], ["N", 0.8333, 0.6667, 0.1809], ["N", 0.8333, 0.1667, 0.1809], ["Ga", 0.0, 0.5, 0.2229], ["Ga", 0.1667, 0.8333, 0.2229], ["Ga", 0.0, 0.0, 0.2229], ["Ga", 0.1667, 0.3333, 0.2229], ["Ga", 0.3333, 0.6667, 0.2229], ["Ga", 0.3333, 0.1667, 0.2229], ["Ga", 0.5, 0.5, 0.2229], ["Ga", 0.6667, 0.8333, 0.2229], ["Ga", 0.5, 0.0, 0.2229], ["Ga", 0.6667, 0.3333, 0.2229], ["Ga", 0.8333, 0.6667, 0.2229], ["Ga", 0.8333, 0.1667, 0.2229], ["N", 0.1667, 0.6667, 0.2367], ["N", 0.3333, 1.0, 0.2367], ["N", 0.1667, 0.1667, 0.2367], ["N", 0.3333, 0.5, 0.2367], ["N", 0.5, 0.8333, 0.2367], ["N", 0.5, 0.3333, 0.2367], ["N", 0.6667, 0.6667, 0.2367], ["N", 0.8333, 1.0, 0.2367], ["N", 0.6667, 0.1667, 0.2367], ["N", 0.8333, 0.5, 0.2367], ["N", 0.0, 0.8333, 0.2367], ["N", 1.0, 0.3333, 0.2367], ["H", 0.3333, 1.0, 0.2586], ["H", 0.1667, 0.1667, 0.2586], ["H", 0.3333, 0.5, 0.2586], ["H", 0.5, 0.8333, 0.2586], ["H", 0.6667, 0.6667, 0.2586], ["H", 0.6667, 0.1667, 0.2586], ["H", 0.8333, 0.5, 0.2586], ["H", 0.0, 0.8333, 0.2586], ["H", 1.0, 0.3333, 0.2586], ["Dy", 0.1561, 0.0011, 0.7857], ["O", 0.3403, 0.1564, 0.641], ["O", 0.2829, 0.6097, 0.8906], ["O", 0.8281, 0.6461, 0.6469], ["O", 0.096, 0.3594, 0.747], ["Dy", 0.8618, 0.0392, 0.665], ["Dy", 0.6636, 0.8502, 0.8698], ["O", 0.14, 0.8088, 0.9645], ["O", 0.7842, 0.5085, 0.9111], ["O", 0.2824, 0.5648, 0.7974], ["O", 0.6043, 0.6689, 0.8991], ["O", 0.3139, 0.0315, 0.8818], ["Dy", 0.1889, 0.508, 0.9316], ["O", 0.0003, 0.7585, 0.7939], ["O", 0.1159, 0.838, 0.6934], ["Dy", 0.5547, 0.157, 0.8711], ["Dy", 0.2761, 0.8984, 0.7278], ["O", 0.2908, 0.2026, 0.7593], ["O", 0.2075, 0.6929, 0.8369], ["O", 0.837, 0.0917, 0.7404], ["O", 0.0047, 0.3254, 0.9075], ["O", 0.7018, 0.3242, 0.7105], ["Dy", 0.5901, 0.6722, 0.9442], ["Dy", 0.234, 0.353, 0.783], ["O", 0.4918, 0.3295, 0.8823], ["Dy", 0.554, 0.1385, 0.6752], ["O", 0.5208, 0.5264, 0.6439], ["Dy", 0.5155, 0.0528, 0.7866], ["O", 0.668, 0.8752, 0.9623], ["O", 0.0595, 0.9235, 0.7421], ["O", 0.885, 0.8964, 0.6958], ["Dy", 0.0035, 0.1339, 0.9306], ["Dy", 0.6808, 0.547, 0.8758], ["Dy", 0.1612, 0.0216, 0.6683], ["O", 0.5779, 0.8958, 0.7761], ["Dy", 0.7967, 0.362, 0.8151], ["O", 0.0083, 0.5181, 0.956], ["Dy", 0.1545, 0.6737, 0.7895], ["O", 0.1108, 0.1496, 0.8874], ["O", 0.9258, 0.4878, 0.7765], ["Al", 0.1542, 0.5134, 0.7251], ["O", 0.4826, 0.9784, 0.6412], ["Al", 0.968, 0.8155, 0.7121], ["O", 0.1255, 0.7798, 0.9044], ["O", 0.7889, 0.2622, 0.8553], ["Al", 0.5514, 0.3787, 0.8098], ["O", 1.0, 0.4455, 0.7031], ["O", 0.1173, 0.1818, 0.6881], ["Dy", 0.6123, 0.9435, 0.7256], ["Al", 0.4433, 0.5641, 0.7184], ["Dy", 0.0654, 0.9299, 0.8837], ["O", 0.6704, 0.3251, 0.6468], ["Dy", 0.5201, 0.6847, 0.7901], ["O", 0.2913, 0.9084, 0.7796], ["Dy", 0.5268, 0.3235, 0.9343], ["O", 0.6967, 0.0584, 0.6873], ["O", 0.8225, 0.9853, 0.8353], ["O", 0.1473, 0.3216, 0.8406], ["O", 0.673, 0.8376, 0.645], ["O", 0.15, 0.3184, 0.9577], ["Dy", 0.461, 0.797, 0.664], ["O", 0.4972, 0.467, 0.9614], ["Dy", 0.8886, 0.8192, 0.8241], ["Dy", 0.8514, 0.306, 0.7408], ["Dy", 0.0522, 0.1292, 0.7324], ["O", 0.7523, 0.7679, 0.7853], ["Dy", 0.9555, 0.6943, 0.9371], ["O", 0.6893, 0.3463, 0.9626], ["Dy", 0.6884, 0.677, 0.6742], ["O", 0.9976, 0.9825, 0.6391], ["O", 0.2183, 0.3406, 0.6379], ["O", 0.5157, 0.4681, 0.7027], ["Dy", 0.2728, 0.9704, 0.9368], ["O", 0.558, 0.7359, 0.7053], ["O", 0.4579, 0.9769, 0.9588], ["O", 0.4317, 0.5267, 0.755], ["O", 0.4225, 0.8975, 0.6994], ["O", 0.2021, 0.6743, 0.7418], ["O", 0.7942, 0.6935, 0.9626], ["Dy", 0.3695, 0.3393, 0.6669], ["O", 0.0429, 0.9497, 0.93], ["Dy", 0.4961, 0.2923, 0.7335], ["O", 0.3735, 0.1539, 0.6971], ["Dy", 0.8198, 0.6167, 0.7653], ["O", 0.5251, 0.6906, 0.8374], ["Dy", 0.2769, 0.2176, 0.8552], ["O", 0.8381, 0.6407, 0.7172], ["O", 0.3682, 0.6462, 0.959], ["Dy", 0.6339, 0.0069, 0.9315], ["O", 0.6205, 0.1912, 0.9149], ["O", 0.3962, 0.3745, 0.8177], ["O", 0.911, 0.223, 0.6412], ["O", 0.2924, 0.6326, 0.641], ["O", 0.7082, 0.5046, 0.8286], ["Dy", 0.2938, 0.5486, 0.845], ["Dy", 0.8438, 0.4837, 0.6752], ["O", 0.8533, 0.7704, 0.8683], ["Dy", 0.8353, 0.3475, 0.9291], ["O", 0.8099, 0.0258, 0.9007], ["Dy", 0.2891, 0.8014, 0.8761], ["O", 0.8286, 0.1664, 0.9566], ["O", 0.3437, 0.1662, 0.9587], ["O", 0.9945, 0.5102, 0.642], ["O", 0.0388, 0.1193, 0.7831], ["O", 0.2815, 0.5164, 0.7008], ["O", 0.5395, 0.2157, 0.8214], ["O", 0.5155, 0.0887, 0.7428], ["Dy", 0.9477, 0.1977, 0.8658], ["O", 0.7554, 0.191, 0.7872], ["Dy", 0.1119, 0.4251, 0.6614], ["Dy", 0.8139, 0.0279, 0.788], ["O", 0.5239, 0.9371, 0.8831], ["O", 0.6259, 0.4049, 0.7748], ["O", 0.1188, 0.0005, 0.8345]]}, "structure_after_r2scan": {"lattice_angstrom": [[9.567, 5.524, 0.0], [-9.567, 5.524, 0.0], [0.0, 0.0, 46.601]], "sites_fractional": [["Ga", 0.9984, 0.5017, 0.6031], ["Ga", 0.169, 0.8339, 0.5943], ["Ga", 0.0012, 0.0003, 0.6009], ["Ga", 0.1756, 0.333, 0.6002], ["Ga", 0.3285, 0.6587, 0.6025], ["Ga", 0.3354, 0.1674, 0.6017], ["Ga", 0.5059, 0.5071, 0.6035], ["Ga", 0.6708, 0.835, 0.6038], ["Ga", 0.5031, 0.9994, 0.6021], ["Ga", 0.6673, 0.3328, 0.6065], ["Ga", 0.834, 0.6627, 0.6069], ["Ga", 0.8473, 0.1802, 0.6036], ["N", 0.1663, 0.6657, 0.5878], ["N", 0.3371, 0.0013, 0.5875], ["N", 0.1685, 0.1635, 0.587], ["N", 0.3407, 0.5026, 0.5872], ["N", 0.5, 0.829, 0.5895], ["N", 0.5041, 0.3365, 0.5898], ["N", 0.6751, 0.6716, 0.5897], ["N", 0.834, 0.0043, 0.5892], ["N", 0.672, 0.1695, 0.5902], ["N", 0.8307, 0.4984, 0.5898], ["N", 0.9979, 0.8282, 0.5888], ["N", 0.011, 0.3427, 0.5877], ["Ga", 0.1664, 0.6641, 0.5457], ["Ga", 0.3357, 0.0022, 0.5454], ["Ga", 0.1671, 0.1665, 0.5459], ["Ga", 0.3351, 0.5005, 0.5462], ["Ga", 0.5003, 0.8323, 0.5472], ["Ga", 0.5019, 0.335, 0.5475], ["Ga", 0.6681, 0.6674, 0.5475], ["Ga", 0.8323, 0.0008, 0.5471], ["Ga", 0.6684, 0.1685, 0.5477], ["Ga", 0.8321, 0.4997, 0.5477], ["Ga", 0.9968, 0.8316, 0.5462], ["Ga", 0.0013, 0.3345, 0.5464], ["N", 0.0, 0.5, 0.5326], ["N", 0.1667, 0.8333, 0.5326], ["N", 0.0, 0.0, 0.5326], ["N", 0.1667, 0.3333, 0.5326], ["N", 0.3333, 0.6667, 0.5326], ["N", 0.3333, 0.1667, 0.5326], ["N", 0.5, 0.5, 0.5326], ["N", 0.6667, 0.8333, 0.5326], ["N", 0.5, 0.0, 0.5326], ["N", 0.6667, 0.3333, 0.5326], ["N", 0.8333, 0.6667, 0.5326], ["N", 0.8333, 0.1667, 0.5326], ["Ga", 0.0, 0.5, 0.4906], ["Ga", 0.1667, 0.8333, 0.4906], ["Ga", 0.0, 0.0, 0.4906], ["Ga", 0.1667, 0.3333, 0.4906], ["Ga", 0.3333, 0.6667, 0.4906], ["Ga", 0.3333, 0.1667, 0.4906], ["Ga", 0.5, 0.5, 0.4906], ["Ga", 0.6667, 0.8333, 0.4906], ["Ga", 0.5, 0.0, 0.4906], ["Ga", 0.6667, 0.3333, 0.4906], ["Ga", 0.8333, 0.6667, 0.4906], ["Ga", 0.8333, 0.1667, 0.4906], ["N", 0.1667, 0.6667, 0.4769], ["N", 0.3333, 1.0, 0.4769], ["N", 0.1667, 0.1667, 0.4769], ["N", 0.3333, 0.5, 0.4769], ["N", 0.5, 0.8333, 0.4769], ["N", 0.5, 0.3333, 0.4769], ["N", 0.6667, 0.6667, 0.4769], ["N", 0.8333, 1.0, 0.4769], ["N", 0.6667, 0.1667, 0.4769], ["N", 0.8333, 0.5, 0.4769], ["N", 0.0, 0.8333, 0.4769], ["N", 1.0, 0.3333, 0.4769], ["Ga", 0.1667, 0.6667, 0.4349], ["Ga", 0.3333, 1.0, 0.4349], ["Ga", 0.1667, 0.1667, 0.4349], ["Ga", 0.3333, 0.5, 0.4349], ["Ga", 0.5, 0.8333, 0.4349], ["Ga", 0.5, 0.3333, 0.4349], ["Ga", 0.6667, 0.6667, 0.4349], ["Ga", 0.8333, 1.0, 0.4349], ["Ga", 0.6667, 0.1667, 0.4349], ["Ga", 0.8333, 0.5, 0.4349], ["Ga", 0.0, 0.8333, 0.4349], ["Ga", 1.0, 0.3333, 0.4349], ["N", 0.0, 0.5, 0.4211], ["N", 0.1667, 0.8333, 0.4211], ["N", 0.0, 0.0, 0.4211], ["N", 0.1667, 0.3333, 0.4211], ["N", 0.3333, 0.6667, 0.4211], ["N", 0.3333, 0.1667, 0.4211], ["N", 0.5, 0.5, 0.4211], ["N", 0.6667, 0.8333, 0.4211], ["N", 0.5, 0.0, 0.4211], ["N", 0.6667, 0.3333, 0.4211], ["N", 0.8333, 0.6667, 0.4211], ["N", 0.8333, 0.1667, 0.4211], ["Ga", 0.0, 0.5, 0.3791], ["Ga", 0.1667, 0.8333, 0.3791], ["Ga", 0.0, 0.0, 0.3791], ["Ga", 0.1667, 0.3333, 0.3791], ["Ga", 0.3333, 0.6667, 0.3791], ["Ga", 0.3333, 0.1667, 0.3791], ["Ga", 0.5, 0.5, 0.3791], ["Ga", 0.6667, 0.8333, 0.3791], ["Ga", 0.5, 0.0, 0.3791], ["Ga", 0.6667, 0.3333, 0.3791], ["Ga", 0.8333, 0.6667, 0.3791], ["Ga", 0.8333, 0.1667, 0.3791], ["N", 0.1667, 0.6667, 0.3654], ["N", 0.3333, 1.0, 0.3654], ["N", 0.1667, 0.1667, 0.3654], ["N", 0.3333, 0.5, 0.3654], ["N", 0.5, 0.8333, 0.3654], ["N", 0.5, 0.3333, 0.3654], ["N", 0.6667, 0.6667, 0.3654], ["N", 0.8333, 1.0, 0.3654], ["N", 0.6667, 0.1667, 0.3654], ["N", 0.8333, 0.5, 0.3654], ["N", 0.0, 0.8333, 0.3654], ["N", 1.0, 0.3333, 0.3654], ["H", 0.3333, 1.0, 0.3435], ["H", 0.1667, 0.1667, 0.3435], ["H", 0.3333, 0.5, 0.3435], ["H", 0.5, 0.8333, 0.3435], ["H", 0.6667, 0.6667, 0.3435], ["H", 0.6667, 0.1667, 0.3435], ["H", 0.8333, 0.5, 0.3435], ["H", 0.0, 0.8333, 0.3435], ["H", 1.0, 0.3333, 0.3435], ["Ga", 0.0004, 0.5047, 0.9972], ["Ga", 0.1643, 0.8284, 0.0023], ["Ga", 0.9997, 0.9977, 0.0071], ["Ga", 0.1636, 0.333, 0.997], ["Ga", 0.3392, 0.665, 0.9975], ["Ga", 0.3352, 0.1669, 0.9984], ["Ga", 0.493, 0.4905, 0.0005], ["Ga", 0.6648, 0.8416, 0.0008], ["Ga", 0.491, 0.9956, 0.9979], ["Ga", 0.6689, 0.3345, 0.0006], ["Ga", 0.82, 0.6672, 0.0002], ["Ga", 0.8302, 0.1692, 0.9966], ["N", 0.1697, 0.6623, 0.013], ["N", 0.3291, 0.9998, 0.0139], ["N", 0.1674, 0.1677, 0.0125], ["N", 0.3283, 0.4939, 0.0133], ["N", 0.4957, 0.8343, 0.0138], ["N", 0.4994, 0.3291, 0.0144], ["N", 0.6552, 0.6673, 0.0141], ["N", 0.8357, 0.0059, 0.0134], ["N", 0.6629, 0.1617, 0.0125], ["N", 0.8359, 0.5065, 0.0132], ["N", 0.9943, 0.8289, 0.0148], ["N", 0.9964, 0.3347, 0.0115], ["Ga", 0.1674, 0.6645, 0.055], ["Ga", 0.3341, 0.0008, 0.0554], ["Ga", 0.1694, 0.1696, 0.0557], ["Ga", 0.3326, 0.4996, 0.055], ["Ga", 0.498, 0.8332, 0.0553], ["Ga", 0.5002, 0.3329, 0.0558], ["Ga", 0.6645, 0.6664, 0.0557], ["Ga", 0.8319, 0.0014, 0.0562], ["Ga", 0.6658, 0.1652, 0.0547], ["Ga", 0.8346, 0.501, 0.0551], ["Ga", 0.9992, 0.831, 0.0568], ["Ga", 0.9994, 0.3338, 0.0542], ["N", 0.0, 0.5, 0.0695], ["N", 0.1667, 0.8333, 0.0695], ["N", 0.0, 0.0, 0.0695], ["N", 0.1667, 0.3333, 0.0695], ["N", 0.3333, 0.6667, 0.0695], ["N", 0.3333, 0.1667, 0.0695], ["N", 0.5, 0.5, 0.0695], ["N", 0.6667, 0.8333, 0.0695], ["N", 0.5, 0.0, 0.0695], ["N", 0.6667, 0.3333, 0.0695], ["N", 0.8333, 0.6667, 0.0695], ["N", 0.8333, 0.1667, 0.0695], ["Ga", 0.0, 0.5, 0.1115], ["Ga", 0.1667, 0.8333, 0.1115], ["Ga", 0.0, 0.0, 0.1115], ["Ga", 0.1667, 0.3333, 0.1115], ["Ga", 0.3333, 0.6667, 0.1115], ["Ga", 0.3333, 0.1667, 0.1115], ["Ga", 0.5, 0.5, 0.1115], ["Ga", 0.6667, 0.8333, 0.1115], ["Ga", 0.5, 0.0, 0.1115], ["Ga", 0.6667, 0.3333, 0.1115], ["Ga", 0.8333, 0.6667, 0.1115], ["Ga", 0.8333, 0.1667, 0.1115], ["N", 0.1667, 0.6667, 0.1252], ["N", 0.3333, 1.0, 0.1252], ["N", 0.1667, 0.1667, 0.1252], ["N", 0.3333, 0.5, 0.1252], ["N", 0.5, 0.8333, 0.1252], ["N", 0.5, 0.3333, 0.1252], ["N", 0.6667, 0.6667, 0.1252], ["N", 0.8333, 1.0, 0.1252], ["N", 0.6667, 0.1667, 0.1252], ["N", 0.8333, 0.5, 0.1252], ["N", 0.0, 0.8333, 0.1252], ["N", 1.0, 0.3333, 0.1252], ["Ga", 0.1667, 0.6667, 0.1672], ["Ga", 0.3333, 1.0, 0.1672], ["Ga", 0.1667, 0.1667, 0.1672], ["Ga", 0.3333, 0.5, 0.1672], ["Ga", 0.5, 0.8333, 0.1672], ["Ga", 0.5, 0.3333, 0.1672], ["Ga", 0.6667, 0.6667, 0.1672], ["Ga", 0.8333, 1.0, 0.1672], ["Ga", 0.6667, 0.1667, 0.1672], ["Ga", 0.8333, 0.5, 0.1672], ["Ga", 0.0, 0.8333, 0.1672], ["Ga", 1.0, 0.3333, 0.1672], ["N", 0.0, 0.5, 0.1809], ["N", 0.1667, 0.8333, 0.1809], ["N", 0.0, 0.0, 0.1809], ["N", 0.1667, 0.3333, 0.1809], ["N", 0.3333, 0.6667, 0.1809], ["N", 0.3333, 0.1667, 0.1809], ["N", 0.5, 0.5, 0.1809], ["N", 0.6667, 0.8333, 0.1809], ["N", 0.5, 0.0, 0.1809], ["N", 0.6667, 0.3333, 0.1809], ["N", 0.8333, 0.6667, 0.1809], ["N", 0.8333, 0.1667, 0.1809], ["Ga", 0.0, 0.5, 0.2229], ["Ga", 0.1667, 0.8333, 0.2229], ["Ga", 0.0, 0.0, 0.2229], ["Ga", 0.1667, 0.3333, 0.2229], ["Ga", 0.3333, 0.6667, 0.2229], ["Ga", 0.3333, 0.1667, 0.2229], ["Ga", 0.5, 0.5, 0.2229], ["Ga", 0.6667, 0.8333, 0.2229], ["Ga", 0.5, 0.0, 0.2229], ["Ga", 0.6667, 0.3333, 0.2229], ["Ga", 0.8333, 0.6667, 0.2229], ["Ga", 0.8333, 0.1667, 0.2229], ["N", 0.1667, 0.6667, 0.2367], ["N", 0.3333, 1.0, 0.2367], ["N", 0.1667, 0.1667, 0.2367], ["N", 0.3333, 0.5, 0.2367], ["N", 0.5, 0.8333, 0.2367], ["N", 0.5, 0.3333, 0.2367], ["N", 0.6667, 0.6667, 0.2367], ["N", 0.8333, 1.0, 0.2367], ["N", 0.6667, 0.1667, 0.2367], ["N", 0.8333, 0.5, 0.2367], ["N", 0.0, 0.8333, 0.2367], ["N", 1.0, 0.3333, 0.2367], ["H", 0.3333, 1.0, 0.2586], ["H", 0.1667, 0.1667, 0.2586], ["H", 0.3333, 0.5, 0.2586], ["H", 0.5, 0.8333, 0.2586], ["H", 0.6667, 0.6667, 0.2586], ["H", 0.6667, 0.1667, 0.2586], ["H", 0.8333, 0.5, 0.2586], ["H", 0.0, 0.8333, 0.2586], ["H", 1.0, 0.3333, 0.2586], ["Dy", 0.153, 0.0022, 0.7853], ["O", 0.3385, 0.1562, 0.6408], ["O", 0.2798, 0.6104, 0.8907], ["O", 0.8259, 0.6448, 0.6469], ["O", 0.0889, 0.3569, 0.7478], ["Dy", 0.8606, 0.0406, 0.6658], ["Dy", 0.6616, 0.8514, 0.8697], ["O", 0.1426, 0.8114, 0.964], ["O", 0.7847, 0.5106, 0.9108], ["O", 0.2763, 0.5643, 0.7975], ["O", 0.6029, 0.6687, 0.8985], ["O", 0.3113, 0.0325, 0.8815], ["Dy", 0.1866, 0.5084, 0.9318], ["O", 0.9968, 0.7624, 0.7937], ["O", 0.1119, 0.8418, 0.6932], ["Dy", 0.5517, 0.1576, 0.8712], ["Dy", 0.2683, 0.8938, 0.7281], ["O", 0.2873, 0.2042, 0.7598], ["O", 0.2051, 0.6937, 0.8369], ["O", 0.8299, 0.0933, 0.7401], ["O", 0.0045, 0.3259, 0.9072], ["O", 0.6962, 0.3209, 0.7103], ["Dy", 0.5899, 0.6728, 0.9438], ["Dy", 0.2278, 0.3513, 0.7839], ["O", 0.4918, 0.3301, 0.8824], ["Dy", 0.5475, 0.1385, 0.6753], ["O", 0.5236, 0.5289, 0.6431], ["Dy", 0.5081, 0.0523, 0.7863], ["O", 0.6672, 0.8756, 0.962], ["O", 0.057, 0.9265, 0.7417], ["O", 0.8731, 0.8876, 0.6959], ["Dy", 0.0021, 0.1347, 0.93], ["Dy", 0.6816, 0.5483, 0.8756], ["Dy", 0.159, 0.0293, 0.6693], ["O", 0.5705, 0.8958, 0.7757], ["Dy", 0.7899, 0.361, 0.8154], ["O", 0.0071, 0.519, 0.9558], ["Dy", 0.1487, 0.6737, 0.7897], ["O", 0.1085, 0.1504, 0.8873], ["O", 0.921, 0.4891, 0.7771], ["Al", 0.1489, 0.5099, 0.7256], ["O", 0.4812, 0.9805, 0.6407], ["Al", 0.9636, 0.815, 0.7123], ["O", 0.1228, 0.7802, 0.9038], ["O", 0.7858, 0.2633, 0.8556], ["Al", 0.5471, 0.3793, 0.8098], ["O", 0.9952, 0.4435, 0.7035], ["O", 0.095, 0.1755, 0.688], ["Dy", 0.6043, 0.9444, 0.7253], ["Al", 0.4388, 0.5646, 0.7184], ["Dy", 0.0644, 0.9305, 0.8836], ["O", 0.6664, 0.3251, 0.6467], ["Dy", 0.5136, 0.6854, 0.7899], ["O", 0.285, 0.9055, 0.7792], ["Dy", 0.5272, 0.325, 0.934], ["O", 0.6861, 0.0516, 0.6861], ["O", 0.8184, 0.9902, 0.8352], ["O", 0.1444, 0.3215, 0.84], ["O", 0.6729, 0.8385, 0.6447], ["O", 0.1485, 0.3193, 0.9576], ["Dy", 0.4629, 0.8023, 0.6639], ["O", 0.498, 0.4683, 0.9613], ["Dy", 0.8899, 0.8309, 0.8238], ["Dy", 0.8468, 0.3085, 0.7415], ["Dy", 0.0445, 0.1297, 0.7332], ["O", 0.7472, 0.771, 0.7857], ["Dy", 0.9566, 0.6959, 0.9371], ["O", 0.6895, 0.3472, 0.9622], ["Dy", 0.6872, 0.6793, 0.6744], ["O", 0.9961, 0.9835, 0.6393], ["O", 0.2175, 0.339, 0.6382], ["O", 0.5158, 0.473, 0.7025], ["Dy", 0.2745, 0.9726, 0.9361], ["O", 0.5502, 0.7369, 0.7052], ["O", 0.4577, 0.978, 0.9587], ["O", 0.425, 0.5256, 0.755], ["O", 0.4163, 0.9012, 0.6987], ["O", 0.1967, 0.6718, 0.7418], ["O", 0.7939, 0.6944, 0.9623], ["Dy", 0.3765, 0.3442, 0.6659], ["O", 0.043, 0.9511, 0.9299], ["Dy", 0.4924, 0.295, 0.7336], ["O", 0.37, 0.1632, 0.6966], ["Dy", 0.8151, 0.6185, 0.7661], ["O", 0.5181, 0.6977, 0.837], ["Dy", 0.2751, 0.219, 0.8554], ["O", 0.8385, 0.6394, 0.718], ["O", 0.3681, 0.6461, 0.9589], ["Dy", 0.6338, 0.0085, 0.9313], ["O", 0.6187, 0.1921, 0.9148], ["O", 0.3937, 0.3779, 0.818], ["O", 0.9096, 0.2224, 0.641], ["O", 0.2942, 0.6328, 0.6414], ["O", 0.7035, 0.5028, 0.8286], ["Dy", 0.2902, 0.5495, 0.8449], ["Dy", 0.841, 0.4823, 0.6755], ["O", 0.8506, 0.7734, 0.8676], ["Dy", 0.8345, 0.3488, 0.9284], ["O", 0.809, 0.0278, 0.9004], ["Dy", 0.2877, 0.8009, 0.8761], ["O", 0.827, 0.1674, 0.9562], ["O", 0.3449, 0.1671, 0.9586], ["O", 0.9932, 0.5081, 0.6424], ["O", 0.0296, 0.1152, 0.7833], ["O", 0.2751, 0.5108, 0.7014], ["O", 0.5358, 0.2163, 0.8212], ["O", 0.5056, 0.0872, 0.7426], ["Dy", 0.9452, 0.1986, 0.8655], ["O", 0.7481, 0.1913, 0.7868], ["Dy", 0.1103, 0.4227, 0.6621], ["Dy", 0.8046, 0.0267, 0.7878], ["O", 0.5225, 0.9388, 0.883], ["O", 0.6217, 0.4067, 0.7749], ["O", 0.1174, 0.0058, 0.8343]]}, "definitions": "The barrier for holes is the channel's valence edge less the insulator's, and that for electrons is the insulator's conduction edge less the channel's. By our own rule, the glass's valence edge passes over one filled level for every 20 anions, which in oxides usually puts it 0.2 to 0.7 eV under the highest, and with nitrogen can put it further. Its conduction edge passes over up to as many empty levels that are spread over fewer than ten atoms.", "run_times": ["r²SCAN and HSE06 on the channel's crystal in our DFT code (4 atoms): 11 s on 16 vCPUs (Intel Xeon).", "melt, quench and vibrations of the glass with PET-MAD, 6 runs (100 atoms): 1,409 to 1,731 s each on 4 vCPUs (AMD EPYC).", "r²SCAN relaxation of the glass in our DFT code, 6 runs (100 atoms): 188 to 590 s each on 16 vCPUs (Intel Xeon).", "levels of the glass in our DFT code, once with HSE06 and twice with dielectric-dependent PBE0, 6 runs (100 atoms): 332 to 655 s each on 16 vCPUs (Intel Xeon).", "melt and quench of the insulator on the channel with PET-MAD, 10 runs (282 atoms): 509 to 1,681 s each on 16 vCPUs (AMD EPYC, Intel Xeon).", "r²SCAN relaxation of the stack in our DFT code, 10 runs (372 atoms): 455 to 1,634 s each on 16 vCPUs (Intel Xeon)."]}